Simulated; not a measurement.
{"formula": "KNdTe4", "space_group": "P4/nbm", "property": "lattice thermal conductivity", "of": {"temperature_K": 300}, "method": {"name": "the phonons' Boltzmann equation with three-phonon, four-phonon and isotope scattering, and wave-like tunnelling between branches, on forces from r²SCAN+rVV10", "program": "Our DFT code, phono3py 4.13 and FourPhonon 1.3, with our own scripts for the force constants", "known_error": "In our test of r²SCAN near 300 K on 44 crystals that are bonded in three dimensions, it lay typically 13% above single crystals' measured values and 50% above polycrystals', and one in ten was off by a factor of 2."}, "notes": ["The conductivity is a mean over directions, for the perfect lattice as it is at 0 K, whether or not that survives to this temperature.", "The force constants were fitted to the forces in 76 randomly displaced supercells, with Born charges found by perturbation theory in our DFT code with r²SCAN.", "The strongest bonds set the cubic forces' share, which says little of a loosely held atom.", "The carriers' medians are weighted by the heat that each mode carries, and that of the free path needn't be the product of the other two. These medians follow whichever modes still carry the heat, so more scattering can raise them.", "The carriers' speed along a direction is only its part that way, and the figures that name no direction are of the mean.", "Branches are counted from the lowest at each wavevector.", "The phonons' mesh has 567 wavevectors, and a listed mode's share of the heat is that of all its equivalent wavevectors together. The modes nearest Γ also stand for the longer waves that the mesh misses, so their shares, and those of the lowest frequencies, depend on the mesh.", "Tunnelling between branches is in the conductivity, and is left out of the shares of the heat and of the medians.", "The 4f levels of Nd, which scatter phonons and hold heat in a real crystal, are left out.", "Wavevectors q are in the reciprocal axes of the conventional cell.", "Our tests of these vibrations against measurement had no crystal with a partly filled 4f shell in the core.", "The values leave out spin–orbit coupling.", "The remaining notes are on the crystal's structure and ground state.", "Nd is calculated as trivalent, with its 4f electrons held in the core, so their moment and levels are left out. Its PAW file is pslibrary's, regenerated with an added f projector that was set by agreement with VASP.", "Without spin–orbit coupling, a narrow gap in r²SCAN+rVV10 of a compound of Sb, Te, Hg or Tl can be too wide as well as too narrow.", "The ground state's values with spin–orbit coupling are our DFT code's without it, plus the changes that VASP finds in r²SCAN, since our DFT code can't add it with our PAW files that hold 4f electrons in the core."], "values": {"conductivity_W_per_m_K": 1.3, "conductivity_by_axis_W_per_m_K": {"a": 1.7, "b": 1.7, "c": 0.62}, "isotopically_pure_conductivity_W_per_m_K": 1.4, "conductivity_in_100_nm_grains_W_per_m_K": 1.0, "conductivity_by_axis_within_one_100_nm_grain_W_per_m_K": {"a": 1.3, "b": 1.3, "c": 0.46}, "frequency_below_which_heat_is_carried_in_100_nm_grains_cm-1": {"50%": 40, "90%": 85}, "percent_of_heat_by_the_lowest_three_branches_in_100_nm_grains": 62, "lattice_thermal_diffusivity_mm2_per_s": 1.2, "isochoric_heat_capacity_MJ_per_m3_K": 1.17, "heat_carriers": {"median_free_path_nm": 18, "median_speed_km_per_s": 1.7, "median_lifetime_ps": 10, "percent_of_heat_capacity_that_carries_half_the_heat": 1.3}, "heat_carriers_along_the_best_direction": {"median_speed_km_per_s": 1.4, "median_lifetime_ps": 9.8, "percent_of_heat_capacity_that_carries_half_the_heat": 0.84}, "heat_carriers_along_the_worst_direction": {"median_speed_km_per_s": 0.97, "median_lifetime_ps": 16, "percent_of_heat_capacity_that_carries_half_the_heat": 0.3}, "frequency_below_which_heat_is_carried_cm-1": {"50%": 34, "90%": 79}, "percent_of_heat_by_frequency_cm-1": {"0 to 20": 26, "20 to 30": 19, "30 to 40": 15, "40 to 50": 15, "50 to 60": 6, "60 to 70": 4, "70 to 80": 4, "80 to 90": 3, "90 to 100": 3, "over 100": 4}, "percent_of_heat_by_branch": {"1": 20, "2": 26, "3": 25, "4": 5, "5": 4, "6": 2, "7 to 36": 19}, "modes_that_carry_the_most_heat": [{"branch": 3, "at": "q = (1/9, 0, 0)", "equivalent_wavevectors": 4, "frequency_cm-1": 18, "speed_km_per_s": 3.3, "lifetime_ps": 57, "percent_of_heat": 6.5}, {"branch": 3, "at": "q = (1/9, 1/9, 0)", "equivalent_wavevectors": 4, "frequency_cm-1": 30, "speed_km_per_s": 3.7, "lifetime_ps": 30, "percent_of_heat": 3.7}, {"branch": 2, "at": "q = (1/9, 0, 1/7)", "equivalent_wavevectors": 8, "frequency_cm-1": 17, "speed_km_per_s": 2.3, "lifetime_ps": 31, "percent_of_heat": 3.1}, {"branch": 1, "at": "q = (1/9, 0, 1/7)", "equivalent_wavevectors": 8, "frequency_cm-1": 13, "speed_km_per_s": 1.6, "lifetime_ps": 63, "percent_of_heat": 3.0}, {"branch": 2, "at": "q = (1/9, 0, 0)", "equivalent_wavevectors": 4, "frequency_cm-1": 14, "speed_km_per_s": 2.6, "lifetime_ps": 42, "percent_of_heat": 3.0}, {"branch": 3, "at": "q = (1/9, 0, 1/7)", "equivalent_wavevectors": 8, "frequency_cm-1": 22, "speed_km_per_s": 2.8, "lifetime_ps": 16, "percent_of_heat": 2.3}, {"branch": 2, "at": "q = (2/9, 1/9, 0)", "equivalent_wavevectors": 8, "frequency_cm-1": 23, "speed_km_per_s": 2.5, "lifetime_ps": 24, "percent_of_heat": 2.1}, {"branch": 3, "at": "q = (1/9, 1/9, 1/7)", "equivalent_wavevectors": 8, "frequency_cm-1": 31, "speed_km_per_s": 3.4, "lifetime_ps": 11, "percent_of_heat": 2.0}], "heat_capacity_weighted_anharmonic_linewidth_percent_of_frequency": 2.4, "cubic_forces_at_classical_thermal_displacements_percent_of_harmonic": 22, "four_phonon_percent_of_heat_carrying_phonons_scattering": 6, "tunnelling_percent_of_conductivity": 8}, "structure": {"origin_choice": 2, "cell": {"a": 6.921, "c": 8.686}, "sites": [["K", "2a", 0.25, 0.25, 0], ["Nd", "2b", 0.25, 0.25, 0.5], ["Te", "8m", 0.1073, 0.8927, 0.2807]], "relaxed_in": "r²SCAN+rVV10", "starting_structure": "a measured one from the Crystallography Open Database"}, "ground_state": {"method": "r²SCAN+rVV10", "program": "our DFT code", "energy_above_hull_meV_per_atom": 0, "magnetic_order_without_4f_moments": "none"}, "notes_on_the_results": {"notes": ["The conductivity would be 6% higher without four-phonon scattering, and unchanged in the relaxation-time approximation.", "Our own correction for the longest sound waves, which phono3py's mesh samples poorly, gives 12% of the conductivity.", "The grains' walls are taken to scatter every phonon. The conductivity in grains includes 0.11 W/(m K) of tunnelling, which was calculated again with the walls' scattering added to the modes' widths. The values by axis within one grain include tunnelling.", "Tunnelling isn't calculated again for the mean values without four-phonon scattering and with one isotope of each element, but is held at 0.11 W/(m K).", "By the fitted force constants, the lowest optical mode at Γ is 36 cm⁻¹, with 72% of its kinetic energy on Te and 26% on Nd; and the lowest mode of the waves that double the cell, at Z, is 23 cm⁻¹, moving the atoms mostly perpendicular to c, with 76% of its kinetic energy on Te and 24% on Nd. Under 40 cm⁻¹ the fit can be off by tens of cm⁻¹, and can hide a weak instability. A mode can be low because its atoms are heavy, so these shares needn't show which atom is held most loosely.", "A separate calculation of its harmonic spectrum, by frozen waves, found no imaginary mode at its own wavevectors."]}, "run_times": {"this_property": ["Drawing of randomly displaced supercells: 1 s on 4 vCPUs (AMD EPYC).", "Our DFT code, r²SCAN+rVV10 single point, 80 runs: from 25 s (36 atoms, 18 k-points) to 2.2 min (48 atoms, 18 k-points) on 16 vCPUs (AMD EPYC), summing to 69 min.", "Our DFT code, r²SCAN DFPT permittivity and Born charges with their ground state (12 atoms, 64 k-points, 240-point k-mesh for the field's response in a reduced basis): 6.5 min on 16 vCPUs (AMD EPYC).", "phono3py and FourPhonon, phonon Boltzmann transport with three-phonon scattering and randomly sampled four-phonon processes, after a fit of force constants to given forces (12 atoms, 567 three-phonon q-points): 95 s on 16 vCPUs (AMD EPYC).", "Together these used 21 vCPU-hours."]}}